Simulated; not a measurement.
{"formula": "HfRh", "space_group": "Pm-3m", "property": "relaxed structure and ground state", "method": {"name": "r²SCANh", "program": "dft", "in_general": "The crystal is relaxed with density functional theory in a plane-wave PAW code, using r²SCANh, a hybrid of r²SCAN with a tenth of exact exchange, with spin. DFT starts from a learned potential's guess (PET-MAD or PET-OMat) where that lies near the starting structure, and from the starting structure too where the guess goes far. A few collinear magnetic orders are tried wherever a moment survives, and the relaxation keeps the starting symmetry unless such an order lowers it. All this is at 0 K, for perfectly ordered crystals, without zero-point energy, spin–orbit coupling, a Hubbard U or long-range dispersion forces. Here r²SCAN relaxes each crystal first and searches its magnetic orders. r²SCANh then relaxes it again on a coarser k-mesh, and its energy is corrected to the usual mesh by the change that r²SCAN shows between the two. That leaves an error of about 2 meV per atom in an insulator, and up to 20 in a metal. Where both functionals give a crystal no moments and a gap of over 0.15 eV, and r²SCAN shows that the coarser mesh displaces its structure, that is corrected in the same way.", "caveats": ["In a magnetic alloy or element, r²SCANh has several states of the d orbitals, and one of lower symmetry may lie below this one. In our tests in HSE06 one did in four of eight such metals, by 0.04 to 0.21 eV per atom."]}, "notes": ["In a magnetic alloy or element, r²SCANh has several states of the d orbitals, and one of lower symmetry may lie below this one. In our tests in HSE06 one did in four of eight such metals, by 0.04 to 0.21 eV per atom.", "r²SCANh began from r²SCAN's result, and ran on a coarser k-mesh. Its energy is corrected to the usual mesh by the change that r²SCAN shows between the two, which in a metal leaves it uncertain by 5 to 20 meV per atom."], "values": {"volume_Å3_per_atom": 17.19, "density_g_per_cm3": 13.59, "formation_energy_eV_per_atom": -0.95, "band_gap_eV": 0.0, "magnetic_order": "ferromagnetic", "net_spin_moment_μB_per_formula_unit": 0.35, "largest_atomic_spin_moment_μB": 0.31}, "structure": {"cell": {"a": 3.252}, "sites": [["Hf", "1a", 0, 0, 0], ["Rh", "1b", 0.5, 0.5, 0.5]], "relaxed_in": "r²SCANh", "starting_structure": "a measured one from the Crystallography Open Database", "before_relaxation": {"space_group": "Pm-3m", "cell": {"a": 3.227}, "sites": [["Hf", "1a", 0, 0, 0], ["Rh", "1b", 0.5, 0.5, 0.5]]}}, "measured": ["Measured at an unlisted temperature: a = 3.227 Å (Zeitschrift für Metallkunde 55, 704, 1964; COD 1522742). The relaxed volume is 2.3% larger."], "notes_on_the_results": {"notes": ["Relaxed HfRh: space group Pm-3m, 2 atoms in the primitive cell, 17.19 Å³ per atom, 13.59 g/cm³", "Neighbours: Hf has 8 Rh at 2.82 Å and 6 Hf at 3.25 Å. Rh has 8 Hf at 2.82 Å and 6 Rh at 3.25 Å.", "Formation energy: −0.950 eV per atom, from hcp Hf (space group P6_3/mmc) and fcc Rh (space group Fm-3m).", "Magnetism: ferromagnetic, with a net moment of 0.35 μB per formula unit (μ₀M = 0.118 T). The moments within atomic spheres, whose radii are about 0.4 of each atom's shortest bond and so grow with it, are Rh 0.31 μB. r²SCAN gives smaller moments or none. These came from a start with parallel high spins in r²SCANh, which ended 7 meV per atom below its run from r²SCAN's state, before any atom moved. Opposed spins of that size weren't tried, so they may lie lower.", "r²SCAN had relaxed the crystal to 17.22 Å³ per atom.", "Band gap (r²SCANh): none, so it is a metal."]}, "run_times": {"this_calculation": ["r²SCAN single point, 15 runs: from 1 s (2 atoms, 1,458 k-points, light settings) to 24 s (4 atoms, 1,024 k-points, spin-polarised, light settings) on 4 vCPUs (AMD EPYC), summing to 2.1 min.", "r²SCAN relaxation, 2 runs (2 atoms): 6 s (2,916 k-points, 5 steps) and 10 s (6,912 k-points, 4 steps) on 4 vCPUs (AMD EPYC).", "r²SCANh single point, 3 runs (2 atoms, 1,372 k-points): from 62 s to 2.0 min (spin-polarised) on 16 vCPUs, summing to 4.3 min.", "r²SCANh single point, with its SCF unconverged (2 atoms, 1,372 k-points, spin-polarised): 12 s on 16 vCPUs (AMD EPYC).", "r²SCANh relaxation, 2 runs (2 atoms, 1,372 k-points, 4 steps): 3.1 min and 6.1 min (spin-polarised) on 16 vCPUs.", "Together these used 3.8 vCPU-hours."]}}